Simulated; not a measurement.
{"formula": "EuV2Al20", "space_group": "Fd-3m", "property": "relaxed structure and formation energy", "method": {"name": "r²SCAN", "program": "dft", "known_error": "On alloys and other crystals with few anions or none in our tests, it missed measured formation enthalpies by 0.05 eV per atom and volumes by 1.5% on average. Its competing phases and elements may have used one too. Put on one zero, their energies agreed within 0.13 meV per atom in nine of ten, but about one magnetic run in fifty ended in another state."}, "notes": ["A learned potential took the relaxation's first steps, and DFT finished it. No distortion of lower symmetry was looked for, except any that an order of spins or orbitals brings, so the crystal may be unstable against one.", "The hull is built from a list of measured and predicted phases of these elements, in the same method. Most of those were relaxed by a learned potential and then loosely by DFT, which in a few left the potential's cell as it was.", "In our tests the cohesive energies of 22 transition metals missed by 0.4 eV per atom on average, and a compound carries its elements' errors in proportion.", "The states at the Fermi level are averaged over about 0.1 eV.", "A label such as Al1 counts that element's sites, in the structure's order.", "Our list of phases has no other structure of this formula, so none was compared.", "r²SCAN puts Eu's filled 4f levels too high, which narrows the gap of a compound of divalent Eu or closes it, and its volume can be 5% too small. It also binds trivalent Eu too weakly, by about 0.6 eV for each Eu atom beyond its usual error, in our test against measurement.", "r²SCAN can choose the wrong magnetic order in a metal."], "caution": "Some of these results are doubtful; see the notes after them.", "structure": {"origin_choice": 2, "cell": {"a": 14.432}, "sites": [["Eu", "8a", 0.125, 0.125, 0.125], ["V", "16d", 0.5, 0.5, 0.5], ["Al", "16c", 0, 0, 0], ["Al", "48f", 0.4867, 0.125, 0.125], ["Al", "96g", 0.0589, 0.0589, 0.326]], "relaxed_in": "r²SCAN", "before_relaxation": {"source": "a calculated one from the Materials Project", "space_group": "Fd-3m", "origin_choice": 2, "cell": {"a": 14.424}, "sites": [["Eu", "8a", 0.125, 0.125, 0.125], ["V", "16d", 0.5, 0.5, 0.5], ["Al", "16c", 0, 0, 0], ["Al", "48f", 0.4864, 0.125, 0.125], ["Al", "96g", 0.0589, 0.0589, 0.3258]]}}, "values": {"formation_energy_eV_per_atom": -0.211, "energy_above_hull_meV_per_atom": 0, "cohesive_energy_eV_per_atom": 3.84, "band_gap_eV": 0.0, "states_at_fermi_level_per_eV_per_atom": 0.34, "unenhanced_sommerfeld_coefficient_mJ_per_K2_per_mol_of_atoms": 0.81, "density_g_per_cm3": 3.51, "volume_Å3_per_atom": 16.34, "magnetic_order": "ferromagnetic", "kind_of_order_is_decided_in_this_method": false, "net_moment_μB_per_formula_unit": 6.6, "dimensions_of_bonding": 3, "is_polar": false, "nearest_neighbours_Å": {"V–Al": 2.56, "Al–Al": 2.68, "Eu–Al": 3.12}, "neighbours": {"Eu": "16 Al (4 at 3.12 and 12 at 3.20 Å)", "V": "12 Al (6 at 2.56 and 6 at 2.78 Å) [icosahedron]", "Al1": "12 Al at 3.09 Å and 2 Eu at 3.12 Å", "Al2": "2 V at 2.56 Å and 10 Al (2 at 2.68 and 8 at 2.82 Å)", "Al3": "10 Al at 2.68 to 3.09 Å, 1 V at 2.78 Å and 1 Eu at 3.20 Å"}, "lowest_mixture_of_other_formulas": [{"formula": "Al", "share_of_atoms": 0.435}, {"formula": "VAl3", "space_group": "I4/mmm", "share_of_atoms": 0.348, "formation_energy_eV_per_atom": -0.336, "structure_is_from": "the Materials Project"}, {"formula": "EuAl4", "space_group": "I4/mmm", "share_of_atoms": 0.217, "formation_energy_eV_per_atom": -0.314, "structure_is_from": "the Materials Project"}], "energy_above_that_mixture_meV_per_atom": -25}, "measured": ["Measured: volume 16.85 Å³/atom (diffraction)."], "notes_on_the_results": {"notes": ["The formation energy is relative to distorted bcc Eu (antiferromagnetic in r²SCAN), bcc V and fcc Al.", "The relaxed crystal is itself among the listed phases, one from the Materials Project, and the Materials Project or the COD lists a sample in its space group.", "The magnetic order is undecided, since the lowest states are too close to rank with confidence."]}, "run_times": {"relaxation_and_ground_state": ["The learned potential PET-OMat, first guess at the structure, which DFT may not use (46 atoms): 9 s on 4 vCPUs (AMD EPYC).", "r²SCAN single point (46 atoms, 16 k-points, spin-polarised): 83 s on 4 vCPUs (AMD EPYC).", "r²SCAN single point (46 atoms, 5×5×5 k-mesh, spin-polarised): 3.0 min on 16 vCPUs (AMD EPYC).", "r²SCAN relaxation (46 atoms, 4×4×4 k-mesh, spin-polarised, 5 steps): 27 s on 16 vCPUs (AMD EPYC).", "r²SCAN single point, 7 runs (spin-polarised): from 15 s (46 atoms, 4×4×4 k-mesh, light settings) to 61 s (92 atoms, 32 k-points, light settings) on 16 vCPUs (AMD EPYC), summing to 4.2 min.", "r²SCAN single point with band energies (46 atoms, 5×5×5 k-mesh, bands at 32 k-points, spin-polarised): 41 s on 16 vCPUs (AMD EPYC).", "Together these used 2.3 vCPU-hours."]}}